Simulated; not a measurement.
{"formula": "LaGe2", "space_group": "Cmmm", "property": "optical response and colour of a metal", "method": {"name": "r²SCAN", "program": "dft", "known_error": "In our tests on 21 metals, its reflectance near 633 nm missed the measured one by 4 percentage points in the median, but by 19 to 28 in copper, TiN and AuAl₂, and in an earlier test by 38 in VN."}, "notes": ["The spectrum is that of independent particles, without local fields or spin–orbit coupling. The free electrons' damping isn't calculated, but taken as 0.1 eV. The transitions between bands are smeared by 0.1 eV, and their lifetimes, which would smooth peaks and dips, are left out.", "A reflectance is a flat surface's at normal incidence, and the colour is that of its mirror reflection in daylight. They and ε are means over polarisations. The film is free-standing and has that mean ε, and the sunlight is AM1.5G. The sphere is far smaller than the wavelength, and a value for a range is a mean over photon energy. The dip is the lowest clear local minimum from 390 to 750 nm, and its place is only rough.", "r²SCAN misplaces the f levels of La, so the transitions from or to them are unreliable.", "The lowest plasmon is taken as the first energy at which ε₁ rises through zero with an ε₂ under 2, or under 5 if that zero is sharp. The strongest peak of energy loss can lie far higher. Over 8 eV ε₁ often grazes zero, so the plasmon can be many eV wide, and another zero could have counted. Its energy hasn't been tested against measurement."], "structure": {"cell": {"a": 4.091, "b": 8.198, "c": 4.332}, "sites": [["La", "2a", 0, 0, 0], ["Ge", "4j", 0, 0.3387, 0.5]], "relaxed_in": "r²SCAN", "starting_structure": "a calculated one from the Alexandria database"}, "values": {"unscreened_plasma_energy_of_free_electrons_eV": 5.31, "least_unscreened_plasma_energy_over_polarisations_eV": 3.91, "polarisation_of_plasmon_and_onset": "along b", "lowest_plasmon_eV": 13.4, "interband_onset_eV": null, "reflectance_percent": {"450 nm": 49, "550 nm": 49, "633 nm": 48, "650 nm": 50}, "permittivity_at_633_nm": {"ε1": -1.5, "ε2": 14}, "dip_in_reflectance": {"wavelength_nm": 610, "reflectance_percent": 47}, "interband_ε2": {"0.5 eV": 44, "0.75 eV": 31, "1 eV": 27, "1.25 eV": 28, "1.5 eV": 21, "2 eV": 14, "3 eV": 15, "5 eV": 7.9}, "plasmonic_quality_−ε1/ε2_at_633_nm": 0.1, "colour_CIELAB": {"L*": 75, "a*": -1, "b*": 0, "C*": 1}, "sunlight_absorbed_by_an_opaque_piece_percent": 41, "daylight_through_a_10_nm_film_percent": 28, "width_of_hyperbolic_range_eV": 0.0, "absorption_of_a_small_sphere_in_water_um2_per_um3": {"400 to 700 nm": 15, "700 to 1350 nm": 6.0}, "mean_interband_ε2_from_800_to_2500_nm": 29}, "ground_state": {"method": "r²SCAN", "program": "dft", "energy_above_hull_meV_per_atom": 51, "magnetic_order": "none"}, "notes_on_the_results": {"notes": ["The free electrons' plasma energy is 5.31 eV (4.7 along a, 6.9 along b and 3.9 along c). The plasmon is given for light polarised along b, where the crystal conducts best. With the transitions between bands, the lowest plasmon lies at 13.40 eV, where that polarisation's ε₁ rises through zero and ε₂, with the free electrons' part, is 0.33.", "For light polarised along b, the ε₂ of the transitions between bands is already over 1 at 0.3 eV, the lowest energy that is looked at, so no onset is given. A clear window, in which it stays under 1 just above the plasmon, is looked for only where the plasmon lies under 5 eV.", "At 633 nm, by axis, ε is −0.14 + 16i along a, −5.7 + 19i along b and 1.3 + 7.7i along c. Depending on the polarisation, it reflects 51% along a, 59% along b and 35% along c, a contrast of 25 points by the unrounded values.", "The absorption of a small sphere of it in water has no strong, clear peak between 0.5 and 5 eV, but rises to 61 μm² per μm³ by 5 eV. The sphere's plasmon needs ε₁ near −3.5 and a small ε₂.", "From 1.90 eV to 4.24 eV, ε₁ is negative for one polarisation and positive for another, and that is the widest of several such stretches. But to count as hyperbolic it has to be larger in size than ε₂ in both, and no such range is 0.05 eV wide. Within that stretch it comes nearest at 2.73 eV, where ε is 3.6 + 15i along a, −7.6 + 17i along b and 5.4 + 12i along c.", "The remaining notes are on the crystal's structure and ground state.", "Another structure of this formula, one from the Materials Project in space group I4_1/amd, lies 32 meV per atom below the crystal."]}, "run_times": {"this_property": ["r²SCAN single point with independent-particle optics (3 atoms, 864 k-points, 432-point k-mesh for the optics, 53 bands, k·p interpolation between the k-points): 27 s on 4 vCPUs (AMD EPYC)."]}}